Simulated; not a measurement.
{"formula": "C2H4O2N2", "space_group": "P2_1/c", "property": "orbital make-up of the electronic states", "method": {"name": "r²SCAN+rVV10, with Löwdin's projections of the states", "program": "our DFT code", "known_error": "In our tests on 61 crystals, our DFT code and VASP agreed within 0.05 eV on a centre and 1 point on a share nine times in ten, but another choice of orbitals often changes a share by 10 to 60% of itself, and typically moves a centre by 0.1 eV, or by 0.3 for an early metal's d and 0.7 for a metal's p."}, "notes": ["Our DFT code projects the states on free atoms' orbitals, made orthogonal by Löwdin's method, and our own script averages over energy, so counts and shares are approximate.", "A shell's centre is the mean energy of the middle 80% of its filled states, over all its element's atoms, and its marks are the means around their 10% and 90% points. Its count includes its share of the bonds, so a formally empty shell has one too.", "Energies are from the valence-band top, and states are counted down to −12 eV. A shell may have gaps between its marks, so its centre is a mean and needn't be a level. Weight in a distant band can pull a mark far out, and the centre too.", "The shares of the highest filled and the lowest empty state are means over any states that are degenerate with them. Those within 0.3 eV can differ, since a flatter band nearby can outweigh that state.", "The rest of the states lies in shells that aren't named, such as most elements' outer s, or in no orbital, as between the atoms.", "The remaining notes are on the crystal's structure and ground state.", "In a crystal of molecules, the gap in r²SCAN+rVV10 was typically 35 to 45% narrower than by G₀W₀ in our tests."], "caution": "Some of these results are doubtful; see the notes after them.", "values": {"filled_shells": {"C 2p": {"electrons_per_atom": 2.1, "centre_eV": -6.35, "lower_mark_eV": -9.7, "upper_mark_eV": -3.4}, "H 1s": {"electrons_per_atom": 0.6, "centre_eV": -7.43, "lower_mark_eV": -11.2, "upper_mark_eV": -1.9}, "O 2p": {"electrons_per_atom": 4.7, "centre_eV": -3.4, "lower_mark_eV": -7.2, "upper_mark_eV": -0.8}, "N 2p": {"electrons_per_atom": 3.7, "centre_eV": -6.58, "lower_mark_eV": -11.5, "upper_mark_eV": -0.5}}, "shares_within_0.3_eV_of_the_valence_band_top_percent": {"N 2p": 56, "O 2p": 36, "C 2p": 7, "the rest": 2}, "shares_within_0.3_eV_of_the_conduction_band_bottom_percent": {"C 2p": 55, "O 2p": 23, "N 2p": 8, "H 1s": 3, "the rest": 11}, "shares_of_the_highest_filled_state_percent": {"N 2p": 54, "O 2p": 38, "C 2p": 6, "the rest": 1}, "shares_of_the_lowest_empty_state_percent": {"C 2p": 54, "O 2p": 22, "N 2p": 8, "H 1s": 3, "the rest": 13}}, "structure": {"cell": {"a": 3.384, "b": 6.15, "c": 8.778, "beta": 110.59}, "sites": [["C", "4e", 0.1071, 0.2217, 0.1381], ["H", "4e", 0.0212, 0.6131, 0.8718], ["H", "4e", 0.2927, 0.6698, 0.5996], ["O", "4e", 0.3834, 0.1506, 0.2623], ["N", "4e", 0.0645, 0.6052, 0.4967]], "relaxed_in": "r²SCAN+rVV10", "starting_structure": "a measured one from the Crystallography Open Database"}, "ground_state": {"method": "r²SCAN+rVV10", "program": "our DFT code", "energy_above_hull_meV_per_atom": 232, "magnetic_order": "none"}, "notes_on_the_results": {"notes": ["What a shell has below the lowest energy that is counted, as in the 2s bands of N, O and F, is left out, so its count can be short. That limit may run through a band here, so the marks and centres of H 1s and N 2p may depend on it.", "The remaining notes are on the crystal's structure and ground state.", "Learned potentials relaxed some other structures of this formula and put them higher, and DFT didn't calculate them, so one may still be lower."]}, "run_times": {"this_property": ["Our DFT code, r²SCAN+rVV10 single point with density of states (20 atoms, 96 k-points, 1,008-point k-mesh for the density of states): 19 s on 16 vCPUs (AMD EPYC)."]}}